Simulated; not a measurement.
{"formula": "LiCaLaS3", "space_group": "Pnma", "property": "electric field gradients and quadrupole couplings", "method": {"name": "r²SCAN", "program": "dft", "known_error": "In our tests on 74 crystals, 83 quadrupole couplings of various elements lay typically 10% from the measured ones, and within 25% four times in five, though small ones can be far off."}, "notes": ["The gradients are for atoms at rest. Vzz is the tensor's principal value of largest size. A coupling is the size of eQVzz/h, for the isotope's tabulated quadrupole moment Q (Stone, IAEA, INDC(NDS)-0833, 2021). A site's number counts its element's sites in the structure's order.", "The remaining notes are on the crystal's structure and ground state.", "The gap in r²SCAN is typically 20 to 30% too narrow, by our tests."], "caution": "Some of these results are doubtful; see the notes after them.", "values": {"sites": {"Li": {"Vzz_1e21_V_per_m2": 0.034, "asymmetry": 0.85, "isotope": "7Li", "quadrupole_coupling_size_MHz": 0.033, "highest_NQR_line_MHz": 0.018}, "Ca": {"Vzz_1e21_V_per_m2": 1.26, "asymmetry": 0.56, "isotope": "43Ca", "quadrupole_coupling_size_MHz": 1.24, "highest_NQR_line_MHz": 0.258}, "La": {"Vzz_1e21_V_per_m2": -5.08, "asymmetry": 0.75, "Vzz_axis": "at 46° to its shortest bond (to S)", "isotope": "139La", "quadrupole_coupling_size_MHz": 25.3, "highest_NQR_line_MHz": 5.1}, "S1": {"Vzz_1e21_V_per_m2": -1.37, "asymmetry": 0.66, "isotope": "33S", "quadrupole_coupling_size_MHz": 2.29, "highest_NQR_line_MHz": 1.23}, "S2": {"Vzz_1e21_V_per_m2": 1.51, "asymmetry": 0.89, "isotope": "33S", "quadrupole_coupling_size_MHz": 2.54, "highest_NQR_line_MHz": 1.43}, "S3": {"Vzz_1e21_V_per_m2": -1.26, "asymmetry": 0.1, "isotope": "33S", "quadrupole_coupling_size_MHz": 2.12, "highest_NQR_line_MHz": 1.06}}}, "structure": {"cell": {"a": 11.211, "b": 4.083, "c": 11.458}, "sites": [["Li", "4c", 0.2503, 0.25, 0.2116], ["Ca", "4c", 0.3314, 0.25, 0.4874], ["La", "4c", 0.4884, 0.25, 0.82], ["S", "4c", 0.0556, 0.25, 0.1351], ["S", "4c", 0.2205, 0.25, 0.8133], ["S", "4c", 0.3826, 0.25, 0.0574]], "relaxed_in": "r²SCAN", "starting_structure": "a calculated one from the Open Quantum Materials Database"}, "ground_state": {"method": "r²SCAN", "program": "dft", "energy_above_hull_meV_per_atom": 49, "magnetic_order": "none"}, "notes_on_the_results": {"notes": ["Where the asymmetry is near 1, Vzz's sign and axis say little."]}, "run_times": {"this_property": ["r²SCAN single point with electric field gradients (24 atoms, 84 k-points): 11 s on 16 vCPUs (Intel Xeon)."]}}